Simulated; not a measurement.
{"property": "charge levels of a point defect", "host": "wurtzite ZnO", "formula": "ZnO", "space_group": "P6_3mc", "defect": "Ga on a site of Zn", "symbol": "Ga_Zn", "method": "The defects' values and the gaps are calculated by DFT, and not measured. The main ones are the hybrid HSE06's, with PBE0's and r²SCAN's beside them where those were obtained. The program is the DFT code, a plane-wave PAW code, at 420 eV, with one mean-value k-point in each supercell. In every functional the cell is held at r²SCAN's lattice, and the host's sites and the distances between them are r²SCAN's. At each charge r²SCAN relaxed many starts in the small cell (sites, bonds made or broken, spins and random moves), and the best of those in the main cell. HSE06 then relaxed the best few at the charges that might be stable, with further starts where a carrier might settle on one atom. PBE0, whose gap is wider, relaxed HSE06's lowest states again. Charged cells have Kumagai and Oba's correction (Phys. Rev. B 89, 195205), by our own code, with the static permittivity. Band edges are the perfect crystal's in the same functional, a hybrid's from a coarse mesh plus r²SCAN's change to a fine one, and they aren't shifted to the measured gap. As a check of the size, r²SCAN's lowest structures were relaxed again in the large cell. There is no spin–orbit coupling, dispersion term or vibrational energy. Each run's spin is collinear and fixed. Open shells with no net spin were tried only on dangling bonds in a covalent crystal, or where some moments had turned over by themselves. Holes on separate anions were mostly tried only with parallel spins, so their net spin is undecided.", "known_error": "Against 60 measured levels of pairs, most of them in Si and none a deep one in an oxide, this method's HSE06 missed by 0.09 eV on average and by at most 0.42, so close levels or spins may be in the wrong order, and 14 of the 60 came out metastable or at or beyond a band's edge. Against 18 measured binding energies HSE06 missed by 0.21 eV on average and by at most 0.74, nearly always binding too strongly. Other functionals' values weren't checked against measurements. Levels in wide-gap oxides and nitrides are probably less sure, since they move with the share of exact exchange. The large cell moved about 95% of r²SCAN's levels and bindings by 0.09 eV or less, though it tends to move a layered host's further. Searching 61 defects again, with three times the random moves, found a lower state in HSE06 for 5 of them, by 0.2 to 0.5 eV, and at 7 of 183 stable charges.", "definitions": "Each charge has the lowest sites, shape and spin that were found for it, so a level may join states on unlike sites. Levels are thermodynamic. Stable charges, structures and unlabelled values are HSE06's. A level at or just beyond an edge is of a localised state, and may lie inside the real gap, above all where HSE06's is too narrow. Another functional's values are for the same charges, from its own valence band, and may lie outside its own gap. They're left out where no such state was obtained in it, or its lowest isn't counted. A state isn't counted if a carrier has over 30% of its weight spread on the far half of the atoms, so shallow, hydrogen-like levels are missing, and such a donor or acceptor shows as charged across the gap. Nor is one in which the host breaks down at an extreme charge, by joining its anions with more holes than the parts bring or by further atoms leaving their sites, though most that have a milder charge's shape do count, as do most pairs with v_O at +2. Such states weren't searched in full. A state's energy is its cell's less the perfect cell's, with its electrons exchanged at the valence band's top and no reservoir for its atoms. Its nearest atoms are in Å from its middle. An atom's moment is the spin in its share of the cell, which can be a neighbour's dangling bond's. A small v is a vacancy.", "notes_with_values_in_HSE06_unless_they_name_another_method": [], "band_gap_eV": {"HSE06": 2.53, "PBE0": 3.21, "r2SCAN": 1.24}, "stable_charges_in_HSE06": [1], "charge_transition_levels": [], "states": [{"method": "HSE06", "charge": 1, "stable_for_fermi_levels_eV": [0.0, 2.53], "net_spin_μB": 0, "structure": "One Ga lies on a 4-fold site of Zn, with 4 O at 1.86 to 1.87 Å.", "energy_eV": {"HSE06": -467.612}, "of_which_Kumagai_Oba_correction_eV": 0.202, "nearest_atoms": ["Ga 0.00 0.00 0.00", "O 0.00 1.76 -0.59", "O 1.53 -0.88 -0.59", "O -1.53 -0.88 -0.59", "O 0.00 0.00 1.87"]}], "search": {"charges_tried": [-1, 0, 1], "r2SCAN_relaxations_in_the_small_cell": 119, "r2SCAN_relaxations_in_the_main_cell": 3, "HSE06_relaxations": 1}, "host_crystal": {"lattice": "relaxed in r²SCAN", "primitive_cell_Å": ["3.2351 0.0000 0.0000", "-1.6176 2.8017 0.0000", "0.0000 0.0000 5.2112"], "atoms_Å": ["Zn 0.0000 1.8678 5.2096", "Zn 1.6176 0.9339 2.6040", "O 0.0000 1.8678 1.9767", "O 1.6176 0.9339 4.5823"], "static_permittivity_in_r2SCAN_xx_yy_zz": [8.8, 8.8, 9.7], "supercells": {"small": {"atoms": 72, "nearest_image_Å": 10}, "main": {"atoms": 140, "nearest_image_Å": 12.4, "matrix": [[2, 4, -1], [1, -3, -1], [-4, -3, -1]], "k_point": [0.23, -0.23, 0.25]}, "large": {"atoms": 280, "nearest_image_Å": 16}}}, "run_times": ["search of many r²SCAN relaxations, four at a time, in the small cell, 3 runs (72 atoms): 246 to 932 s each on 16 vCPUs (AMD EPYC).", "r²SCAN relaxation, in the main cell, 4 runs: 34 to 81 s each on 8 vCPUs (AMD EPYC).", "HSE06 band edges, in the primitive cell (4 atoms): 8 s on 32 vCPUs (AMD EPYC).", "r²SCAN band edges, in the primitive cell, 2 runs (4 atoms): 5 to 10 s each on 32 vCPUs (AMD EPYC).", "HSE06 relaxation, in the main cell, 2 runs: 5 to 6 s each on one H100.", "r²SCAN relaxation, in the large cell: 57 s on 32 vCPUs (AMD EPYC).", "r²SCAN relaxation, in the large cell: 5 s on one H100.", "PBE0 relaxation, in the main cell, 2 runs: 5 to 6 s each on one H100.", "PBE0 band edges, in the primitive cell (4 atoms): 7 s on 32 vCPUs (AMD EPYC)."]}